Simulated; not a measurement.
{"formula": "SrAl2Se4", "space_group": "Cccm", "property": "point defect", "of": {"defect": "Tb on Sr's site"}, "method": {"name": "HSE06 supercell at one k-point, with the atoms held where r²SCAN+rVV10 left them after a search in PBEsol, and corrected for its size, with the 4f electrons of Tb held in the core, as many as Tb³⁺ has", "program": "VASP 6.6.1, with our DFT code for the band gap and the permittivities, and pydefect 0.10.1 for the correction", "known_error": "This sort of defect wasn't checked systematically, but donors' levels deeper than 0.1 eV were 0.3 eV from measured ones on average, and anion vacancies' 0.5 eV; any level at which the 4f shell of Tb gains or loses an electron is missing, and so is any charge that needs one."}, "notes": ["Charges from +1 to −3 were calculated, in a supercell of 56 atoms whose images lie 12.4 Å apart. There, at one mean-value k-point, away from Γ, VASP relaxed 21 defect structures with PBEsol, and then, with r²SCAN+rVV10, the best at each charge that the defect held. A relaxation stops, often at its first step in the second functional, once it is predicted to gain under 4 meV more in the first or 8 meV in the second, and that gain is counted. One that runs out of steps may have up to 50 meV left. The size correction (after Kumagai and Oba) uses a static permittivity of 7.9 to 9.6 by axis.", "The 4f electrons of Tb are held in the core, so any band edge, level or trapping that they would bring is left out.", "Only the nearest neighbours are listed, so longer bonds may be left out.", "The remaining notes are on the crystal's structure and ground state.", "The gap in r²SCAN+rVV10 is typically 20 to 30% too narrow, by our tests."], "caution": "Some of these results are doubtful; see the notes after them.", "values": {"host_band_gap_eV": 4.1, "stable_charges": [1, 0, -1], "transition_levels": [{"charges": "+1/0", "above_valence_band_eV": 3.2, "below_conduction_band_eV": 0.89}, {"charges": "0/-1", "above_valence_band_eV": 3.7, "below_conduction_band_eV": 0.4}]}, "structure": {"cell": {"a": 6.204, "b": 10.927, "c": 10.959}, "sites": [["Sr", "4a", 0, 0, 0.25], ["Al", "8l", 0.001, 0.2591, 0], ["Se", "8k", 0.25, 0.25, 0.1672], ["Se", "8l", 0.2365, 0.9167, 0]], "relaxed_in": "r²SCAN+rVV10", "starting_structure": "a calculated one from the Materials Project"}, "ground_state": {"method": "r²SCAN+rVV10", "program": "our DFT code", "energy_above_hull_meV_per_atom": 0, "magnetic_order": "none"}, "notes_on_the_results": {"notes": ["VASP then ran HSE06 on five of the defect's structures and on the perfect cell, with the atoms held. Those are the states that were stable in r²SCAN or might become so, and the hybrid hasn't tested any other charge. The valence-band top is the perfect cell's highest level, moved by r²SCAN's step from its k-point to the true top, and the gap of 4.1 eV is HSE06's by our DFT code.", "As the Fermi level rises through the gap, the defect's charge goes from +1 to 0, then −1. (+1/0) lies 3.20 eV above the valence-band top and 0.89 eV below the conduction-band bottom. (0/−1) lies 3.70 eV above the valence-band top and 0.40 eV below the conduction-band bottom.", "Counting from the valence-band top, the study from r²SCAN+rVV10's energies, in the same gap, has (+1/0) at 3.18 eV; (0/−1) at 3.83 eV; (−1/−2) at 4.08 eV.", "At a charge of +1, it has 8 Se at 3.08 to 3.12 Å and 4 Al at 3.88 Å, where Sr had 8 Se at 3.24 to 3.27 Å and 4 Al at 3.94 Å. At a charge of 0, with one unpaired electron and 84% of the atoms' spin on one Tb, it has 8 Se at 3.13 to 3.19 Å and 4 Al at 3.90 Å, where Sr had 8 Se at 3.24 to 3.27 Å and 4 Al at 3.94 Å. At a charge of −1, it has 3 Al at 2.91 to 4.06 Å and 5 Se at 2.91 to 3.17 Å, where Sr had 8 Se at 3.24 to 3.27 Å and 4 Al at 3.94 Å (of which 1 Al is now 4.44 Å away and 3 Se are now 3.58 to 3.75 Å away), and lies 0.6 Å off the site, and one Se atom has moved 0.7 Å off its site.", "HSE06 often makes so wide a gap too narrow, by a few tenths of an eV or, in the widest, by over 2 eV, so levels may lie further from one edge or both than is given, and one just inside the true gap may be missed."]}, "run_times": {"this_property": ["Our DFT code, r²SCAN single point, 2 runs (14 atoms): 10 s (32 k-points) and 17 s (108 k-points) on 4 vCPUs (AMD EPYC).", "Our DFT code, r²SCAN single point with band energies (14 atoms, 32 k-points, bands at 57 k-points): 11 s on 16 vCPUs (AMD EPYC).", "Our DFT code, r²SCAN single point with band energies (14 atoms, 32 k-points, bands at 26 k-points): 15 s on 4 vCPUs (AMD EPYC).", "Our DFT code, HSE06 single point with band energies (14 atoms, 18 k-points, bands at 5 k-points): 47 s on 16 vCPUs (AMD EPYC).", "Our DFT code, r²SCAN single point with band energies (14 atoms, 75 k-points, bands at 4 k-points): 9 s on 4 vCPUs (AMD EPYC).", "Our DFT code, r²SCAN DFPT Γ-point phonons, permittivity and Born charges with their ground state (14 atoms, 32 k-points, further k-points of its own for the field's response): 22 s on 16 vCPUs (AMD EPYC).", "pydefect, finite-size charge corrections, 27 runs: 1 to 3 s each on 4 vCPUs (AMD EPYC), summing to 59 s.", "Its runs, timed or not, include those on the perfect crystal, and the semilocal search for the defect's structures."]}}